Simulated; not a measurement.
{"formula": "Y2Ir2O7", "space_group": "Fd-3m", "property": "vacancy", "of": {"defect": "O vacancy", "site": ["O", "48f", 0.4128, 0.125, 0.125], "charge": 0}, "method": {"name": "r²SCAN supercell, relaxed in a fixed cell", "program": "dft", "known_error": "In 25 pure metals the vacancy's energy was 0.3 eV from the measured one on average and up to 1.1 eV off, and O's in twelve oxides 0.8 eV and up to 1.9; no alloy or metallic compound was checked, and of magnetic compounds only two oxides, whose O vacancies were 0.3 and 0.9 eV too high."}, "notes": ["It is in a ferromagnetic supercell of 88 atoms that repeats every 10.2 Å.", "In the compound the chemical potential of O is at most its element's, and wherever it is lower, the vacancy costs less by as much.", "An element's sites are numbered in the order in which the structure lists them.", "The values leave out spin–orbit coupling.", "The remaining notes are on the crystal's structure and ground state.", "Without a U, r²SCAN can turn an insulating oxide or halide with moments into a metal.", "The magnetic orders were compared without spin–orbit coupling, which is strong on Ir, and can change which is lowest.", "r²SCAN can give a metal moments that are too large, or that the real one lacks, and can choose the wrong order."], "caution": "The crystal's structure or ground state is in some doubt; see the notes after the results.", "values": {"formation_energy_with_its_atom_put_in_its_element_eV": 3.95, "the_same_with_no_atom_moved_eV": 4.46, "element_as": "O₂ molecules", "change_of_net_moment_muB": 0.1}, "structure": {"origin_choice": 2, "cell": {"a": 10.164}, "sites": [["Y", "16c", 0, 0, 0], ["Ir", "16d", 0.5, 0.5, 0.5], ["O", "8a", 0.125, 0.125, 0.125], ["O", "48f", 0.4128, 0.125, 0.125]], "relaxed_in": "r²SCAN", "starting_structure": "a calculated one from the Materials Project"}, "ground_state": {"method": "r²SCAN", "program": "dft", "energy_above_hull_meV_per_atom": 0, "magnetic_order": "ferromagnetic"}, "notes_on_the_results": {"notes": ["Of the sites that DFT relaxed, the cheapest is O2.", "Relaxing moves the nearest atoms: 2 Ir by 0.23 Å inwards on average. The only distance that shortens by 0.4 Å or more, to under 3.6 Å, is Ir–Ir, from 3.59 to 3.12 Å.", "A learned potential (PET-OMat) gave DFT its first guess, and found no other low minimum by pushing the atoms around this vacancy. A further site was relaxed only with that potential, which puts O1 higher, though it can misrank them.", "The remaining notes are on the crystal's structure and ground state.", "The Ir ions lie on a symmetry axis and, by a rough count from the net moment, may have their d level partly filled, and no run started from a Jahn–Teller distortion that alternates from ion to ion. So r²SCAN could have missed a gap that needs such a distortion, or an order of the orbitals or charges.", "Spin–orbit coupling takes the ground state's density of states at the Fermi level from 0.25 to 0.39 per eV per atom.", "Spin–orbit coupling takes the ground state's largest spin moment from 0.50 to 0.26 μB."]}, "run_times": {"this_property": ["The learned potential PET-OMat, relaxations of a supercell with a vacancy (87 atoms, 2 defect positions): 76 s on 16 vCPUs (AMD EPYC).", "r²SCAN relaxation in a fixed cell, 2 runs (3×3×3 k-mesh, spin-polarised, 5 steps): 2.6 min (87 atoms) and 2.7 min (88 atoms) on 16 vCPUs (AMD EPYC).", "r²SCAN single point, 3 runs (spin-polarised): from 10 s (22 atoms, 8×8×8 k-mesh) to 7.5 min (87 atoms, 128 k-points) on 16 vCPUs, summing to 9.5 min.", "r²SCAN single point (22 atoms, 108 k-points, spin-polarised): 13 s on 4 vCPUs (AMD EPYC).", "Together these used 4.3 vCPU-hours.", "Its runs, timed or not, include those on the perfect crystal, but not any shared ones behind its element's energy."]}}